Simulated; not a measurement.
{"formula": "Cu8In3Sn", "space_group": "R3m", "property": "orbital make-up of the electronic states", "method": {"name": "r²SCAN, with Löwdin's projections of the states", "program": "our DFT code", "known_error": "In our tests on 61 crystals, our DFT code and VASP agreed within 0.05 eV on a centre and 1 point on a share nine times in ten, but another choice of orbitals often changes a share by 10 to 60% of itself, and typically moves a centre by 0.1 eV, or by 0.3 for an early metal's d and 0.7 for a metal's p."}, "notes": ["Our DFT code projects the states on free atoms' orbitals, made orthogonal by Löwdin's method, and our own script averages over energy, so counts and shares are approximate.", "A shell's centre is the mean energy of the middle 80% of its filled states, over all its element's atoms, and its marks are the means around their 10% and 90% points. Its count includes its share of the bonds, so a formally empty shell has one too.", "Energies are from the Fermi level, and states are counted down to −12 eV, or −17 for In 5s, In 5p, Sn 5s and Sn 5p. A shell may have gaps between its marks, so its centre is a mean and needn't be a level. Weight in a distant band can pull a mark far out, and the centre too.", "Densities of states are of both spins, and are converged to about 5%, except beside narrow peaks and in dips. Those at the Fermi level are averaged over about 0.1 eV, so beside a steep edge they take in its tail.", "The rest of the states lies in shells that aren't named, such as most elements' outer s, or in no orbital, as between the atoms. Most metals' empty p shells aren't projected on, so their neighbours' counts and shares take in part of that weight.", "These states are calculated without spin–orbit coupling, which would split In 5p and Sn 5p.", "The remaining notes are on the crystal's structure and ground state.", "r²SCAN puts grey tin, the reference for Sn, about 0.1 eV per atom too far below white tin, the metal (against the real difference in Mehl et al., arXiv:2010.07168). So a metal's formation energy can be about 0.1 eV too high for each Sn atom, as our fit to measured intermetallics also finds, with a wide scatter. That changes its energy above the hull only where elemental Sn is a competing phase."], "values": {"filled_shells": {"Cu 3d": {"electrons_per_atom": 9.8, "centre_eV": -3.2, "lower_mark_eV": -4.5, "upper_mark_eV": -2.1}, "In 5s": {"electrons_per_atom": 1.2, "centre_eV": -6.04, "lower_mark_eV": -9.8, "upper_mark_eV": -1.3}, "In 5p": {"electrons_per_atom": 2.4, "centre_eV": -4.26, "lower_mark_eV": -8.4, "upper_mark_eV": -0.8}, "Sn 5s": {"electrons_per_atom": 1.5, "centre_eV": -7.33, "lower_mark_eV": -10.5, "upper_mark_eV": -1.6}, "Sn 5p": {"electrons_per_atom": 2.9, "centre_eV": -4.17, "lower_mark_eV": -7.7, "upper_mark_eV": -0.8}}, "states_at_the_fermi_level_per_eV_per_atom": 0.19, "mean_states_per_eV_per_atom_in_ranges_from_the_fermi_level": {"−1.5 to 0 eV": 0.36, "−0.3 to 0 eV": 0.18, "0 to 0.3 eV": 0.21, "0 to 1.5 eV": 0.25}, "shares_at_the_fermi_level_percent": {"In 5p": 25, "Cu 3d": 20, "In 5s": 15, "Sn 5p": 9, "Sn 5s": 6, "the rest": 25}, "states_at_the_fermi_level_per_eV_per_atom_of_its_element": {"Cu 3d": 0.057, "In 5s": 0.11, "In 5p": 0.19, "Sn 5s": 0.13, "Sn 5p": 0.19}}, "structure": {"cell": {"a": 5.007, "c": 24.495}, "sites": [["Cu", "3a", 0, 0, 0], ["Cu", "3a", 0, 0, 0.5], ["Cu", "9b", 0.1666, 0.8334, 0.0833], ["Cu", "9b", 0.1665, 0.8335, 0.5831], ["In", "3a", 0, 0, 0.1857], ["In", "3a", 0, 0, 0.6892], ["In", "3a", 0, 0, 0.8132], ["Sn", "3a", 0, 0, 0.3118]], "relaxed_in": "r²SCAN", "starting_structure": "a calculated one from the Alexandria database"}, "ground_state": {"method": "r²SCAN", "program": "our DFT code", "energy_above_hull_meV_per_atom": 26, "magnetic_order": "none"}, "notes_on_the_results": {"notes": ["Within 1.5 eV of the Fermi level the density of states, per eV and atom and averaged over about 0.1 eV, is highest (0.57) at −1.10 eV. Within 1.5 eV of the Fermi level it is lowest (0.18) at −0.20 eV."]}, "run_times": {"this_property": ["Our DFT code, r²SCAN single point with density of states (12 atoms, 8×8×8 k-mesh, 15×15×15 k-mesh for the density of states): 82 s on 16 vCPUs (AMD EPYC)."]}}